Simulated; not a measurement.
{"formula": "NaTl5I6", "space_group": "C2/m", "property": "electric field gradients and quadrupole couplings", "method": {"name": "r²SCAN+rVV10", "program": "dft", "known_error": "In our tests on 74 crystals, 83 quadrupole couplings of various elements lay typically 10% from the measured ones, and within 25% four times in five, though small ones can be far off."}, "notes": ["The gradients are for atoms at rest. Vzz is the tensor's principal value of largest size. A coupling is the size of eQVzz/h, for the isotope's tabulated quadrupole moment Q (Stone, IAEA, INDC(NDS)-0833, 2021). A site's number counts its element's sites in the structure's order.", "Spin–orbit coupling is left out, which can move the gradients at and beside Tl and I. In our tests it moved some heavy elements' by next to nothing, and Bi's in Bi₂Se₃ by over half.", "We haven't compared a gradient at Tl1, Tl2 and Tl3 with measurement, so the known error doesn't cover it.", "The remaining notes are on the crystal's structure and ground state.", "Without spin–orbit coupling, the gap in r²SCAN+rVV10 of a halide of Tl or Pb is typically about 10% too narrow.", "With spin–orbit coupling a gap in r²SCAN+rVV10 is usually too narrow, so it needn't be nearer the real one than the gap without."], "caution": "Some of these results are doubtful; see the notes after them.", "values": {"sites": {"Na": {"Vzz_1e21_V_per_m2": 0.181, "asymmetry": 0.07, "isotope": "23Na", "quadrupole_coupling_size_MHz": 0.456, "highest_NQR_line_MHz": 0.228}, "Tl1": {"Vzz_1e21_V_per_m2": 5.12, "asymmetry": 0.86}, "Tl2": {"Vzz_1e21_V_per_m2": -1.46, "asymmetry": 0.99}, "Tl3": {"Vzz_1e21_V_per_m2": -2.76, "asymmetry": 0.46}, "I1": {"Vzz_1e21_V_per_m2": -3.21, "asymmetry": 0.36, "Vzz_axis": "along its bonds to Na and Tl", "isotope": "127I", "quadrupole_coupling_size_MHz": 53.4, "highest_NQR_line_MHz": 15.6}, "I2": {"Vzz_1e21_V_per_m2": -3.16, "asymmetry": 0.44, "Vzz_axis": "towards a neighbouring Na", "isotope": "127I", "quadrupole_coupling_size_MHz": 52.6, "highest_NQR_line_MHz": 15.2}}}, "structure": {"cell": {"a": 8.46, "b": 14.47, "c": 8.397, "beta": 109.28}, "sites": [["Na", "2a", 0, 0, 0], ["Tl", "2d", 0, 0.5, 0.5], ["Tl", "4g", 0, 0.3367, 0], ["Tl", "4h", 0, 0.1744, 0.5], ["I", "4i", 0.2308, 0, 0.7485], ["I", "8j", 0.234, 0.1576, 0.2347]], "relaxed_in": "r²SCAN+rVV10", "starting_structure": "a calculated one from the Alexandria database"}, "ground_state": {"method": "r²SCAN+rVV10", "program": "dft", "energy_above_hull_meV_per_atom": 22, "magnetic_order": "none"}, "notes_on_the_results": {"notes": ["By Löwdin's projections, I1's p orbital along the axis of Vzz holds 1.82 electrons, and the two across it 1.74 each on average; I2's p orbital along the axis of Vzz holds 1.82 electrons, and the two across it 1.74 each on average. These counts move charge from anions to cations, so they compare only between sites with like neighbours, and to about 0.03 electron. In our tests an imbalance of under 0.2 electron followed the gradient poorly.", "Where the asymmetry is near 1, Vzz's sign and axis say little."]}, "run_times": {"this_property": ["r²SCAN+rVV10 single point with electric field gradients (12 atoms, 84 k-points): 8 s on 16 vCPUs (AMD EPYC).", "r²SCAN+rVV10 single point (12 atoms, 84 k-points): 25 s on 16 vCPUs (Intel Xeon).", "Together these used 8.8 vCPU-minutes."]}}